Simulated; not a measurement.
{"formula": "Ba3MnN3", "space_group": "P6_3/m", "property": "surface energy and work function", "of": {"face": "(1 0 -1 1)", "terminations": ["Ba, with Ba at 0.60 Å and N at 0.74 Å beneath it as cut", "Ba, with Ba at 0.60 Å and N at 0.74 Å beneath it as cut"]}, "method": {"name": "r²SCAN on a slab", "program": "dft", "known_error": "In our r²SCAN tests on four faces of Fe and Ni, work functions were 0.25 to 1.0 eV too low, and Fe's mean surface energy matched measurement; other magnets' are untested."}, "notes": ["The slab was started in the crystal's magnetic order, and no other was tried at the face.", "The surface stress is rough: in our test on one face of a metal, it went from 0.8 to 1.9 N/m with the mesh and the thickness.", "The moments are sizes, for each element's outermost atoms, however deep those lie. Each is within a sphere whose radius is about 0.4 of its atom's shortest bond, so a change in that bond at the face changes the value by that alone.", "The cut breaks 13.6 Ba–N (2.81 to 3.21 Å) bonds per nm², for the two new faces together.", "The slab's two sides end in the same planes, but their atoms may lie differently, so its energy and stress are their means, and any pair of numbers has one for each.", "The slab is bare and stoichiometric. A learned potential (PET-OMat) chose its cut and starting positions, from which r²SCAN relaxed it. A reconstruction may have been missed, and no other thickness was tried.", "The remaining notes are on the crystal's structure and ground state.", "r²SCAN can give a metal moments that are too large, or that the real one lacks, and can choose the wrong order."], "caution": "The crystal's structure or ground state is in some doubt; see the notes after the results.", "values": {"mean_surface_energy_J_per_m2": 0.54, "work_function_eV": [2.21, 1.93], "mean_tensile_surface_stress_averaged_over_directions_N_per_m": 0.0, "outer_atoms_move_out_from_slab_middle_A": [{"Ba": -0.12}, {"Ba": -0.15}], "moment_within_spheres_of_topmost_atoms_μB": [{"Mn": 0.75}, {"Mn": 0.75}], "their_moment_within_spheres_in_the_crystal_μB": [{"Mn": 0.96}, {"Mn": 0.96}]}, "structure": {"cell": {"a": 8.192, "c": 5.48}, "sites": [["Ba", "6h", 0.3626, 0.0834, 0.25], ["Mn", "2c", "1/3", "2/3", 0.25], ["N", "6h", 0.1331, 0.6829, 0.25]], "relaxed_in": "r²SCAN", "starting_structure": "a calculated one from the Materials Project", "slab": {"atoms": 42, "thickness_A": 13.0, "surface_cell": {"a": 8.19, "b": 9.86, "gamma": 65.4}}}, "ground_state": {"method": "r²SCAN", "program": "dft", "energy_above_hull_meV_per_atom": 0, "magnetic_order": "antiferromagnetic"}, "notes_on_the_results": {"notes": ["The remaining notes are on the crystal's structure and ground state.", "Without a U, r²SCAN may turn an insulating nitride with moments into a metal: in our tests HSE06 opened a gap of over 0.3 eV in 12 of 40 such metals."]}, "run_times": {"this_property": ["The learned potential PET-OMat, first guess at the structure, which DFT may not use (14 atoms): 11 s on 4 vCPUs (Intel Xeon).", "The learned potential PET-OMat, screening and relaxations of candidate slabs, 4 runs: from 81 s (at most 96 atoms, 1 face) to 7.3 min (at most 96 atoms, 12 faces) on 16 vCPUs (AMD EPYC), summing to 13 min.", "r²SCAN relaxation in a fixed cell, 3 runs (spin-polarised, cell with vacuum): from 55 s (28 atoms, 25 k-points, 5 steps) to 21 min (42 atoms, 20 k-points, 16 steps) on 16 vCPUs, summing to 25 min.", "r²SCAN single point, 6 runs (spin-polarised): from 19 s (14 atoms, 588 k-points) to 13 min (42 atoms, 42 k-points, cell with vacuum) on 16 vCPUs, summing to 19 min.", "Together these used 15 vCPU-hours.", "These runs were for 3 cuts of its faces together."]}}